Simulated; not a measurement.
{"formula": "BaNiZn11", "space_group": "C2/m", "property": "electric field gradients and quadrupole couplings", "method": {"name": "r²SCAN", "program": "our DFT code", "known_error": "In our tests on 74 crystals, 83 quadrupole couplings of various elements lay typically 10% from the measured ones, and within 25% four times in five, though small ones can be far off."}, "notes": ["The gradients are for atoms at rest. Vzz is the tensor's principal value of largest size. A coupling is the size of eQVzz/h, for the isotope's tabulated quadrupole moment Q (Stone, IAEA, INDC(NDS)-0833, 2021). A site's number counts its element's sites in the structure's order.", "The gradient at Ni is less sure than the known error says. In our repeats of gradients over 0.3 × 10²¹ V/m² that passed our other checks, our DFT code's and VASP's sizes differed by over a quarter at 17 of 48 sites of Ni and 12 of 44 of Ir, against 4% of all others."], "caution": "Some of these results are doubtful; see the notes after them.", "structure": {"cell": {"a": 4.973, "b": 12.878, "c": 6.966, "beta": 109.75}, "sites": [["Ba", "2a", 0, 0, 0], ["Ni", "2d", 0, 0.5, 0.5], ["Zn", "2c", 0, 0, 0.5], ["Zn", "4e", 0.25, 0.25, 0], ["Zn", "8j", 0.1133, 0.3817, 0.2484], ["Zn", "8j", 0.1847, 0.1752, 0.3622]], "relaxed_in": "r²SCAN", "starting_structure": "a calculated one from the Alexandria database"}, "values": {"sites": {"Ba": {"Vzz_1e21_V_per_m2": 8.17, "asymmetry": 0.39, "isotope": "137Ba", "quadrupole_coupling_size_MHz": 46.6, "highest_NQR_line_MHz": 23.9}, "Ni": {"Vzz_1e21_V_per_m2": -1.65, "asymmetry": 0.0, "isotope": "61Ni", "quadrupole_coupling_size_MHz": 6.45, "highest_NQR_line_MHz": 3.22}, "Zn1": {"Vzz_1e21_V_per_m2": -4.88, "asymmetry": 0.09, "Vzz_axis": "along a (towards a neighbouring Ni)", "isotope": "67Zn", "quadrupole_coupling_size_MHz": 14.4, "highest_NQR_line_MHz": 4.31}, "Zn2": {"Vzz_1e21_V_per_m2": -1.59, "asymmetry": 0.9, "Vzz_axis": "at 20° to its shortest bond (to Zn)", "isotope": "67Zn", "quadrupole_coupling_size_MHz": 4.68, "highest_NQR_line_MHz": 1.26}, "Zn3": {"Vzz_1e21_V_per_m2": -2.9, "asymmetry": 1.0, "isotope": "67Zn", "quadrupole_coupling_size_MHz": 8.55, "highest_NQR_line_MHz": 2.26}, "Zn4": {"Vzz_1e21_V_per_m2": 2.16, "asymmetry": 0.94, "Vzz_axis": "at 36° to its shortest bond (to Zn)", "isotope": "67Zn", "quadrupole_coupling_size_MHz": 6.37, "highest_NQR_line_MHz": 1.7}}}, "ground_state": {"method": "r²SCAN", "program": "our DFT code", "energy_above_hull_meV_per_atom": 106, "magnetic_order": "none"}, "notes_on_the_results": {"notes": ["At Ba and Ni, a coarser mesh of k-points may change the gradient by up to a quarter, or by 0.04 × 10²¹ V/m² where it is small.", "Where the asymmetry is near 1, Vzz's sign and axis say little."]}, "run_times": {"this_property": ["Our DFT code, r²SCAN single point with electric field gradients, 2 runs (13 atoms): 16 s (450 k-points) and 50 s (900 k-points) on 16 vCPUs."]}}